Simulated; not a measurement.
{"formula": "Pr2Ti2O5S2", "space_group": "I4/mmm", "property": "surface energy and band edges", "of": {"face": "(0 0 1)", "termination": "S, with Pr at 0.89 Å beneath it as cut"}, "method": {"name": "r²SCAN on a slab, with HSE06 for the band edges that are marked so", "program": "our DFT code", "known_error": "In our tests on ten faces, ionisation energies were on average 0.4 eV off in HSE06 and 0.8 in r²SCAN, and up to 1.1 and 1.7 too low (MgO), and seven faces' affinities 0.3 and 0.4 eV off on average, and up to 0.9 and 1.2; the surface energy is untested."}, "notes": ["The cut breaks 13.4 Pr–S (3.10 Å) bonds per nm², for the two new faces together.", "The band edges leave out the 4f levels of Pr, which may really lie in the gap and set the ionisation energy or the affinity.", "The slab is bare and stoichiometric. A learned potential (PET-OMat) chose its cut and starting positions, from which r²SCAN relaxed it, with its middle held. A reconstruction may have been missed.", "The remaining notes are on the crystal's structure and ground state.", "Pr is calculated as trivalent, with its 4f electrons held in the core, so their moment and levels are left out. Its PAW file is pslibrary's, regenerated with an added f projector that was set by agreement with VASP.", "Pr's filled 4f level can really lie above the anions' bands, and narrow the gap greatly.", "The gap in r²SCAN is typically 20 to 30% too narrow, by our tests."], "structure": {"cell": {"a": 3.866, "c": 23.421}, "sites": [["Pr", "4e", 0, 0, 0.3351], ["Ti", "4e", 0, 0, 0.0765], ["O", "2a", 0, 0, 0], ["O", "8g", 0, 0.5, 0.0949], ["S", "4e", 0, 0, 0.2029]], "relaxed_in": "r²SCAN", "starting_structure": "a measured one from the Crystallography Open Database", "slab": {"atoms": 22, "thickness_A": 23.4, "surface_cell": {"a": 3.87, "b": 3.87, "gamma": 90.0}}}, "values": {"surface_energy_J_per_m2": 0.33, "ionisation_energy_eV": 6.35, "electron_affinity_eV": 5.12, "ionisation_energy_hse06_eV": 6.72, "electron_affinity_hse06_eV": 4.66, "gap_at_face_eV": 1.23, "tensile_surface_stress_averaged_over_directions_N_per_m": 1.7, "outer_atoms_move_out_from_slab_middle_A": {"S": 0.04}}, "ground_state": {"method": "r²SCAN", "program": "our DFT code", "energy_above_hull_meV_per_atom": 0, "magnetic_order_without_4f_moments": "none"}, "run_times": {"this_property": ["The learned potential PET-OMat, first guess at the structure, which DFT may not use (11 atoms): 9 s on 4 vCPUs (Intel Xeon).", "The learned potential PET-OMat, screening and relaxations of candidate slabs, 3 runs (at most 128 atoms): from 69 s (1 face) to 5.8 min (12 faces) on 16 vCPUs (AMD EPYC), summing to 9.8 min.", "Our DFT code, r²SCAN relaxation in a fixed cell (11 atoms, 25 k-points, cell with vacuum, 4 steps): 11 s on 4 vCPUs (Intel Xeon Platinum 8375C).", "Our DFT code, r²SCAN relaxation in a fixed cell, 4 runs (cell with vacuum): from 9 s (22 atoms, 25 k-points, 3 steps) to 96 s (77 atoms, 5 k-points, 10 steps) on 16 vCPUs (Intel Xeon), summing to 4.0 min.", "Our DFT code, r²SCAN single point, 6 runs: from 8 s (11 atoms, 16 k-points, cell with vacuum) to 29 s (11 atoms, 108 k-points) on 4 vCPUs (Intel Xeon), summing to 1.8 min.", "Our DFT code, r²SCAN single point, 4 runs (cell with vacuum): from 14 s (55 atoms, 4 k-points) to 86 s (77 atoms, 12 k-points) on 16 vCPUs, summing to 2.9 min.", "Our DFT code, r²SCAN single point with band energies, 2 runs (cell with vacuum): 13 s (22 atoms, 36 k-points, bands at 23 k-points) and 3.8 min (77 atoms, 12 k-points, bands at 24 k-points) on 16 vCPUs (Intel Xeon).", "Our DFT code, r²SCAN single point with band energies, 2 runs (11 atoms, bands at 1 k-point): 10 s (49 k-points) and 11 s (147 k-points) on 4 vCPUs (Intel Xeon).", "Our DFT code, HSE06 single point with band energies (11 atoms, 147 k-points, bands at 2 k-points): 2.1 min on 16 vCPUs (AMD EPYC).", "Our DFT code, HSE06 single point, 2 runs (cell with vacuum): 46 s (11 atoms, 16 k-points) and 43 min (55 atoms, 4 k-points) on 16 vCPUs.", "Together these used 18 vCPU-hours.", "These runs were for 3 cuts of its faces together."]}}